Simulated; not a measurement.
{"formula": "Mn2O(PO4)2", "space_group": "Pnma", "property": "effective masses", "method": {"name": "r²SCAN+U without spin–orbit coupling or phonons, as the bare bands' conductivity masses, averaged over each edge's carriers at 300 K", "program": "The DFT code and BoltzTraP2 26.3.1"}, "notes": ["A carrier's mass is the harmonic mean over directions.", "The distance to the next band is the least at one k-point, among the states within 0.1 eV of the edge.", "The moments are held in their order, which a real crystal may have lost at 300 K. Another order, even of nearly the same energy, can halve or double a heavy mass.", "Values are capped at 50 mₑ. A heavier mass is only rough, and the interpolation's noise can make it far too light.", "These masses can depend strongly on the U, and with the same U two codes differed by a quarter in one of our tests. Real carriers in such a crystal may hop as small polarons, which are left out.", "The remaining notes are on the crystal's structure and ground state.", "In our tests on oxides, the gap in r²SCAN with a U missed measured ones by 0.5 eV on average, and was about as often too wide as too narrow.", "r²SCAN+U can choose the wrong magnetic order, or give one to a crystal that really has none."], "caution": "Some of these results are doubtful; see the notes after them.", "structure": {"cell": {"a": 13.591, "b": 6.089, "c": 7.53}, "sites": [["Mn", "4a", 0, 0, 0], ["Mn", "4c", 0.1241, 0.25, 0.3496], ["P", "4c", 0.3059, 0.25, 0.4145], ["P", "4c", 0.438, 0.25, 0.8529], ["O", "4c", 0.0109, 0.25, 0.4987], ["O", "4c", 0.0362, 0.25, 0.1446], ["O", "4c", 0.2154, 0.25, 0.5404], ["O", "4c", 0.2486, 0.25, 0.2358], ["O", "4c", 0.4956, 0.25, 0.666], ["O", "8d", 0.1312, 0.543, 0.9376], ["O", "8d", 0.1289, 0.5525, 0.3456]], "relaxed_in": "r²SCAN+U (U = 1.7 eV on Mn)", "starting_structure": "a calculated one from the Materials Project"}, "values": {"electron_mass_mₑ": 2.7, "electron_masses_by_direction_mₑ": {"along b": 1.4, "along c": 2.5, "along a": "over 50"}, "electron_density_of_states_mass_mₑ": 3.0, "effective_density_of_conduction_states_at_300_K_per_cm3": 1.3e+20, "distance_to_the_next_conduction_band_of_its_spin_eV": 0.0, "hole_mass_mₑ": 10, "hole_masses_by_direction_mₑ": {"along b": 4.1, "along c": 26, "along a": "over 50"}, "hole_density_of_states_mass_mₑ": 5.1, "effective_density_of_valence_states_at_300_K_per_cm3": 2.9e+20, "distance_to_the_next_valence_band_of_its_spin_eV": 0.0}, "ground_state": {"method": "r²SCAN+U", "program": "dft", "energy_above_hull_meV_per_atom": 69, "magnetic_order": "antiferromagnetic"}, "notes_on_the_results": {"notes": ["Electrons: 1.39 mₑ along b, 2.45 along c and over 47000 along a, with a harmonic mean of 2.66. Their density-of-states mass, with all bands and valleys, is 3.04 mₑ. Two bands of one spin meet at the edge, to within 5 meV.", "Holes: 4.14 mₑ along b, 26.2 along c and 92 along a, with a harmonic mean of 10.3. Their density-of-states mass, with all bands and valleys, is 5.14 mₑ. At the edge's own wavevector, the next band of its spin lies 0.06 eV lower. Among the states within 0.1 eV of the edge, that vertical distance falls to zero.", "The gap of these bands, 0.86 eV, is well under HSE06's, 2.03, but HSE06 can overstate the gaps of such compounds, so either may be the nearer.", "The magnetic cell is twice as large as the crystal's primitive cell. That folds the bands, so the next band can be the same one, brought from another wavevector."], "on_the_method": {"known_error": "We have no test on magnets or on bands as narrow as its holes', whose masses depend strongly on the functional and the U, and whose real carriers often hop as small polarons."}}, "run_times": {"this_property": ["r²SCAN+U single point with band energies, 10 runs (104 atoms, 32 k-points, spin-polarised): from 2.7 min (bands at 15 k-points) to 16 min (bands at 108 k-points) on 16 vCPUs, summing to 86 min.", "BoltzTraP2, band interpolation and Boltzmann transport (104 atoms, 32 bands, 128 irreducible k-points): 6 s on 4 vCPUs (AMD EPYC).", "Together these used 23 vCPU-hours."]}}